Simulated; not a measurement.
{"formula": "BiCuGe2O6", "space_group": "C2/c", "property": "spin–orbit splittings at the band edges", "method": {"name": "r²SCAN with spin–orbit coupling", "program": "dft", "known_error": "In our tests on 11 semiconductors with no atom heavier than tellurium, r²SCAN's split-off energies were typically 5% under the measured ones (in Carrier and Wei, arXiv:cond-mat/0403409), while its gaps are usually too narrow, and its spin splittings have had only one test against measurement (Sakano et al., arXiv:1205.3005)."}, "notes": ["The bands, and so the gap, were made self-consistent with spin–orbit coupling, with no atom moved.", "The crystal has an inversion, which with time reversal keeps every level twofold, so no band's spins are split.", "Coordinates of k are in the reciprocal axes of the conventional cell.", "The remaining notes are on the crystal's structure and ground state.", "r²SCAN binds monovalent Cu in oxides too weakly against divalent Cu and the metal, by about 0.1 eV for each Cu atom in our test against measurement. So it makes Cu₂O unstable against CuO and Cu, though the real one is stable.", "r²SCAN puts Cu's and Ag's filled d levels too high, so such a compound's gap is typically 0.8 to 1.5 eV too narrow, and can close.", "With spin–orbit coupling a gap in r²SCAN is usually too narrow, so it needn't be nearer the real one than the gap without."], "values": {"r²SCAN_gap_without_the_coupling_eV": 1.54, "r²SCAN_gap_with_the_coupling_eV": 1.22, "valence_top_at": "Γ", "conduction_bottom_at": "near k = (0.83, 0, −0.04)", "valence_spin_splitting_meV": 0, "valence_spin_splitting_coefficient_α_eV_Å": 0, "conduction_spin_splitting_meV": 0, "conduction_spin_splitting_coefficient_α_eV_Å": 0}, "structure": {"cell": {"a": 10.411, "b": 10.05, "c": 5.644, "beta": 110.71}, "sites": [["Bi", "4e", 0, 0.1213, 0.25], ["Cu", "4e", 0, 0.7239, 0.25], ["Ge", "8f", 0.1924, 0.4272, 0.2037], ["O", "8f", 0.1263, 0.2724, 0.0824], ["O", "8f", 0.1278, 0.0557, 0.6659], ["O", "8f", 0.1343, 0.4517, 0.4614]], "relaxed_in": "r²SCAN", "starting_structure": "a calculated one from the Alexandria database"}, "ground_state": {"method": "r²SCAN", "program": "dft", "energy_above_hull_meV_per_atom": 105, "magnetic_order": "none"}, "notes_on_the_results": {"notes": ["Without the coupling, neither edge is a threefold level that lies clear of the other bands, so no split-off energy is given."]}, "run_times": {"this_property": ["r²SCAN+SOC single point with band energies (20 atoms, 36 k-points, with a search for the band edges over many further k-points): 17 s on 16 vCPUs (AMD EPYC)."]}}